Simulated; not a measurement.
{"material": "amorphous Ti₄₈Al₄₀Hf₁₂ oxide", "nominal_atomic_percent": {"Al": 14.29, "Hf": 4.29, "O": 64.29, "Ti": 17.14}, "how_its_cells_were_made": "The learned potential PET-MAD-S 1.6 cooled 6 melts of about 98 atoms (starting temperature 2900 to 3600 K) at 64 to 80 K/ps, with its pressure corrected to DFT's, to 45% of their starting temperature, and then to 300 K in a few ps. VASP, in r²SCAN+rVV10 without spin, then relaxed each glass's atoms and volume at 0 K. Springs kept the hot anions from pairing. So fast a quench leaves more disorder than a real glass has, and the composition may really crystallise or unmix.", "cell": "Number 2 of 6. One cell's values scatter about the glass's.", "atoms_in_the_cell": {"Al": 14, "Hf": 4, "O": 63, "Ti": 17}, "structure": {"method": "A learned potential's quench, last relaxed in r²SCAN+rVV10 by our DFT code.", "cubic_cell_side_angstrom": 10.3, "positions_angstrom": {"Al": [[6.51, 7.46, 0.94], [7.92, 7.6, 6.74], [6.54, 5.78, 3.14], [3.81, 5.89, 8.02], [3.08, 2.82, 6.1], [2.14, 5.55, 5.77], [1.19, 1.88, 4.43], [8.93, 4.68, 8.23], [8.33, 9.61, 9.43], [6.4, 8.91, 4.52], [1.28, 6.27, 2.14], [3.5, 9.94, 5.29], [6.76, 0.12, 1.42], [8.59, 5.34, 1.12]], "Hf": [[3.39, 4.04, 3.37], [10.26, 6.96, 9.47], [5.01, 4.49, 0.46], [5.47, 8.76, 7.96]], "O": [[4.15, 3.1, 1.74], [4.49, 3.46, 5.04], [4.86, 5.35, 2.54], [0.01, 1.29, 5.67], [9.33, 3.56, 1.25], [3.55, 8.8, 3.94], [7.67, 6.65, 2.02], [3.26, 1.71, 9.96], [0.01, 7.96, 7.63], [5.11, 0.63, 1.68], [10.01, 9.65, 3.67], [7.83, 9.99, 5.27], [10.25, 6.17, 1.07], [3.88, 2.14, 7.47], [3.73, 9.41, 7.0], [1.62, 4.58, 2.5], [5.82, 7.36, 3.77], [7.14, 8.98, 0.39], [0.84, 7.31, 3.42], [9.75, 8.82, 10.27], [7.0, 5.04, 4.7], [0.47, 6.02, 5.62], [8.07, 1.37, 1.88], [0.33, 1.24, 0.87], [7.64, 8.58, 8.19], [5.76, 0.55, 7.79], [2.19, 2.0, 2.78], [5.91, 3.13, 9.64], [6.04, 6.05, 0.05], [8.73, 7.4, 5.16], [7.17, 9.64, 3.0], [8.19, 5.88, 7.11], [7.41, 0.88, 9.94], [6.49, 2.95, 6.81], [1.88, 3.55, 4.93], [8.57, 5.72, 9.67], [1.83, 10.17, 8.47], [8.05, 1.18, 7.22], [2.68, 1.2, 5.25], [3.15, 5.91, 4.34], [1.54, 8.99, 5.67], [7.51, 2.07, 4.38], [7.15, 4.26, 2.05], [9.32, 3.78, 6.61], [4.34, 7.39, 8.93], [9.27, 4.61, 3.72], [4.9, 8.06, 1.46], [4.47, 9.69, 9.57], [1.41, 3.47, 0.18], [9.67, 0.63, 9.03], [5.33, 0.07, 5.07], [3.48, 4.86, 9.47], [6.27, 8.1, 6.19], [0.46, 5.13, 8.52], [2.63, 6.85, 7.01], [1.81, 7.84, 9.57], [5.27, 5.57, 7.11], [8.56, 3.04, 8.97], [1.14, 2.51, 7.88], [2.43, 9.83, 0.93], [10.01, 2.13, 3.32], [2.78, 6.99, 1.6], [2.82, 4.46, 7.04]], "Ti": [[0.83, 3.0, 1.79], [9.0, 1.9, 0.16], [4.01, 7.31, 3.14], [6.72, 1.11, 5.85], [0.13, 8.17, 4.71], [1.83, 3.9, 8.77], [3.6, 0.71, 8.45], [5.83, 4.4, 5.96], [0.9, 10.03, 10.11], [3.49, 8.28, 0.21], [1.77, 8.47, 7.41], [6.73, 2.06, 8.51], [3.53, 1.28, 1.39], [9.77, 1.97, 7.18], [8.62, 0.43, 3.68], [9.14, 5.33, 5.43], [8.3, 3.21, 3.07]]}}, "density": {"method": "The volume that VASP's r²SCAN+rVV10 gave after the learned potential's quench.", "known_error": "It was 4% from the measured density (root mean square) in 45 oxide glasses and dense films.", "g_per_cm3": 4.43}, "thermal_conductivity": {"method": "Calculated by the harmonic theory of Allen and Feldman, in r²SCAN+rVV10 without spin, by our plane-wave PAW DFT code. That relaxed the cell's atoms again at its volume, to 0.003 eV/Å, and found its force constants by perturbation theory, at 500 eV and Γ. They were interpolated to 4×4×4 wavevectors, with the long-ranged forces of the Born charges. A mode's diffusivity sums its couplings to the others by the heat flux, and we gave that sum's delta function a Gaussian's standard deviation of 1.4 meV, which is four spacings of the lower half of the modes. The modes have Bose–Einstein statistics, and the structure is frozen at every temperature. Anharmonicity, the long free paths of sound waves, any electrons' heat and a film's interfaces are left out.", "known_error": "It usually reads low, and it failed its check on films. For about 55 bulk oxide glasses at room temperature, it gave a median 0.8 of the measured value, and 0.65 to 1.1 for eight in ten. About a quarter of those were measured as diffusivities, which we multiplied by our own heat capacities. For 19 oxide and nitride films the median was 0.8 too, but that range was 0.5 to 1.6, and it predicted the changes between one laboratory's films no better than assuming none. In–Zn and In–Ga–Zn oxides read 0.45 to 0.75, and no oxide of Hf or Zr could be checked. Other temperatures are nearly unchecked, and the cold values can be much lower still, as Si₃N₄'s was at 100 K.", "at_300_k_w_per_m_k": 1.13, "along_x_y_and_z_at_300_k_w_per_m_k": [1.11, 1.07, 1.22], "by_temperature_w_per_m_k": {"100 K": 0.46, "150 K": 0.701, "200 K": 0.889, "250 K": 1.03, "300 K": 1.13, "400 K": 1.26, "500 K": 1.34, "600 K": 1.39}}, "dielectric_response": {"method": "Perturbation theory in r²SCAN+rVV10 by our DFT code, on a shifted 2×2×2 mesh, with the ions' part from the harmonic modes at Γ. One soft mode can dominate that part in a cell.", "known_error": "These weren't themselves checked against measurements. In 356 oxide cells both constants were a median 2% above those of a method in VASP, whose static constant erred by about 25% against measured oxides. That one was 1.6 to 1.8 times too high for five of nine films with much La or Zr, and only 0.4 to 0.6 of the four highest measured constants, those of Nb₂O₅, SrTa₂O₆, LaLuO₃ and a bismuth borate.", "electronic_dielectric_constant": 4.33, "static_dielectric_constant": 20.1, "mean_born_charges_e": {"Al": 3.18, "Hf": 5.14, "O": -2.3, "Ti": 4.7}}, "run_times": ["r²SCAN+rVV10 relaxation, perturbation theory with a field and Allen–Feldman sums in our DFT code (98 atoms): 397 s on 16 vCPUs (AMD EPYC)."]}